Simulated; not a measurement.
{"formula": "RbK2Ni2F7", "space_group": "I4/mmm", "property": "band gap", "method": {"name": "HSE06, without phonons or spin–orbit coupling", "program": "dft", "known_error": "In our tests on 44 magnetic insulators of 3d metals, HSE06 missed the measured gap, mostly an edge of absorption, by 0.7 eV on average, and was usually too wide."}, "notes": ["Whether the gap is direct is judged in the zone of the magnetic cell, which is twice as large as the crystal's primitive cell and folds its bands.", "Excitations within a partly filled d shell can absorb light far below this gap.", "The remaining notes are on the crystal's structure and ground state.", "r²SCAN+U can choose the wrong magnetic order, or give one to a crystal that really has none."], "values": {"band_gap_eV": 6.28, "gap_type": "indirect, but nearly direct", "least_direct_gap_eV": 6.3, "sizes_of_the_largest_moments_within_atomic_spheres_μB": {"Ni": 1.75}}, "structure": {"cell": {"a": 4.046, "c": 21.167}, "sites": [["Rb", "2a", 0, 0, 0], ["K", "4e", 0, 0, 0.1852], ["Ni", "4e", 0, 0, 0.4027], ["F", "2b", 0, 0, 0.5], ["F", "4e", 0, 0, 0.3088], ["F", "8g", 0, 0.5, 0.0976]], "relaxed_in": "r²SCAN+U (U = 2.4 eV on Ni)", "starting_structure": "a calculated one from the Alexandria database"}, "ground_state": {"method": "r²SCAN+U", "program": "dft", "energy_above_hull_meV_per_atom": 4, "band_gap_eV": 5.15, "magnetic_order": "antiferromagnetic"}, "run_times": {"this_property": ["HSE06 single point with band energies (24 atoms, 20 k-points, bands at 4 k-points, spin-polarised): 50 s on 16 vCPUs (Intel Xeon)."]}}